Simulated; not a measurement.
{"formula": "Ag2BeSnSe4", "space_group": "I-42m", "property": "point defect", "of": {"defect": "Li on Be's site"}, "method": {"name": "r²SCAN+rVV10 supercell at one k-point, searched from several starting structures in PBEsol, corrected for its size, and set against HSE06's band edges", "program": "VASP 6.6.1, with our DFT code for the band edges and the permittivity, and pydefect 0.10.1 for the correction", "known_error": "Twenty-four acceptors' levels were 0.26 eV from measured ones on average, and mostly too deep; formation energies were 0.5 eV off for Schottky and Frenkel pairs, nearly all in halides, and a like calculation of neutral oxygen vacancies was 0.8 eV off."}, "notes": ["Charges from +1 to −1 were calculated, in a supercell of 48 atoms whose images lie 10.8 Å apart. There, at one mean-value k-point, away from Γ, VASP relaxed eight defect structures with PBEsol, and then, with r²SCAN+rVV10, the best at each charge that the defect held. A relaxation stops, often at its first step in the second functional, once it is predicted to gain under 4 meV more in the first or 8 meV in the second, and that gain is counted. One that runs out of steps may have up to 50 meV left. The size correction (after Kumagai and Oba) uses a static permittivity of 9.5 to 12.0 by axis, from our DFT code's perturbation theory with r²SCAN. That functional gives this crystal a direct gap of only 0.19 eV, so the permittivity is a rough one, from a coarse k-mesh that avoids the points of high symmetry.", "The remaining notes are on the crystal's structure and ground state.", "The ground state's two gaps alone don't show whether spin–orbit coupling has inverted the bands.", "r²SCAN+rVV10 puts Cu's and Ag's filled d levels too high, so such a compound's gap is typically 0.6 to 1.1 eV too narrow, and can close."], "caution": "Some of these results are doubtful; see the notes after them.", "structure": {"cell": {"a": 5.52, "c": 12.643}, "sites": [["Ag", "4d", 0, 0.5, 0.25], ["Be", "2a", 0, 0, 0], ["Sn", "2b", 0, 0, 0.5], ["Se", "8i", 0.2254, 0.2254, 0.1116]], "relaxed_in": "r²SCAN+rVV10", "starting_structure": "a calculated one, made by putting other elements into a structure from the Materials Project or the Crystallography Open Database and relaxing it with the learned potential PET-OMat"}, "values": {"host_band_gap_eV": 0.72, "stable_charges": [0, -1], "transition_levels": [{"charges": "0/-1", "above_valence_band_eV": 0.13, "below_conduction_band_eV": 0.59, "kind": "probably a shallow acceptor"}], "formation_energy_with_fermi_level_at_valence_band_top_eV": {"0": 0.3, "-1": 0.43}, "formation_energy_with_fermi_level_in_mid_gap_eV": 0.07, "growth_for_these_energies": {"favours_the_defect": "most", "chemical_potentials_from_elements_at_0_K_eV": {"Li": -2.19, "Be": -1.84}, "in_equilibrium_with": ["the phases into which the crystal would decompose, in its place", "solid BeSe from the Materials Project", "solid SnSe₂ from the Materials Project", "solid Ag₈SnSe₆ from the Materials Project", "solid AgSe₂ (structure by analogy)", "solid Li₂BeSnSe₄ from Alexandria"]}, "unpaired_electrons": {"0": 1, "-1": 0}}, "ground_state": {"method": "r²SCAN+rVV10", "program": "our DFT code", "energy_above_hull_meV_per_atom": 54, "magnetic_order": "none"}, "notes_on_the_results": {"notes": ["Aligned by the mean electrostatic potential, HSE06's valence-band top lies 0.35 eV below r²SCAN+rVV10's, and its conduction-band bottom 0.22 eV above r²SCAN+rVV10's, whose gap is 0.15 eV with the supercell's settings. These values leave out spin–orbit coupling, which narrows the ground state's gap by 0.06 eV. Unless it is said below, a deep level stays put while those edges move, so its depth changes by that edge's shift.", "At a charge of 0 the hole has a wide orbital made of the band's own states, so that hole's energy is counted from the valence-band top, and moves with it from r²SCAN to HSE06.", "At a charge of −1, it has 4 Se at 2.48 Å, where Be had 4 Se at 2.26 Å. At a charge of 0, with one unpaired electron, it has 4 Se at 2.50 Å, where Be had 4 Se at 2.26 Å.", "These energies put the crystal 54 meV per atom above its competing phases of other formulas, so it is taken as level with them, which narrows the chemical potentials' range or fixes them.", "Not every starting structure settled in the search for a distortion that traps a hole at a charge of −1, so a lower state at a charge of 0 may have been missed.", "With the Fermi level less than 0.29 eV below the conduction-band bottom its energy is below zero, so it would form until it had pushed the Fermi level back. No growth is in equilibrium with so unstable a crystal. Its own atoms' chemical potentials are on average 0.05 eV higher than those that are used, and one element's may be many times that, which would shift the formation energies, but not the levels.", "The level (0/−1) is probably shallow, since nearly all of its depth is the correction for the cell's size. Only the nearest neighbours are listed, so longer bonds may be left out."]}, "run_times": {"this_property": ["Our DFT code, r²SCAN single point, 2 runs (8 atoms): 7 s (75 k-points) and 14 s (200 k-points) on 4 vCPUs (AMD EPYC).", "Our DFT code, r²SCAN single point with band energies, 3 runs (8 atoms, 147 k-points): from 9 s (bands at 3 k-points) to 18 s (bands at 70 k-points) on 4 vCPUs (AMD EPYC), summing to 37 s.", "Our DFT code, HSE06 single point with band energies, 2 runs (8 atoms, 75 k-points): 51 s (bands at 1 k-point) and 80 s (bands at 3 k-points) on 16 vCPUs (AMD EPYC).", "Our DFT code, HSE06 single point (8 atoms, 75 k-points): 19 s on 16 vCPUs (AMD EPYC).", "Our DFT code, r²SCAN single point with band energies (8 atoms, 147 k-points, bands at 4 k-points): 10 s on 4 vCPUs (Intel Xeon 6975P-C).", "Our DFT code, r²SCAN DFPT permittivity and Born charges with their ground state (8 atoms, 75 k-points): 32 min on 4 vCPUs (Intel Xeon Platinum 8124M).", "Our DFT code, r²SCAN DFPT Γ-point phonons with their ground state (8 atoms, 75 k-points): 54 min on 4 vCPUs (Intel Xeon 6975P-C).", "pydefect, finite-size charge corrections, 7 runs: 2 to 3 s each on 4 vCPUs (AMD EPYC), summing to 17 s.", "Its runs, timed or not, include those on the perfect crystal, and any on an element, but not those behind its hull of competing phases."]}}